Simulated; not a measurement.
{"formula": "C10H11NO3S", "space_group": "P-1", "property": "orbital make-up of the electronic states", "method": {"name": "r²SCAN+rVV10, with Löwdin's projections of the states", "program": "our DFT code", "known_error": "In our tests on 61 crystals, our DFT code and VASP agreed within 0.05 eV on a centre and 1 point on a share nine times in ten, but another choice of orbitals often changes a share by 10 to 60% of itself, and typically moves a centre by 0.1 eV, or by 0.3 for an early metal's d and 0.7 for a metal's p."}, "notes": ["Our DFT code projects the states on free atoms' orbitals, made orthogonal by Löwdin's method, and our own script averages over energy, so counts and shares are approximate.", "A shell's centre is the mean energy of the middle 80% of its filled states, over all its element's atoms, and its marks are the means around their 10% and 90% points. Its count includes its share of the bonds, so a formally empty shell has one too.", "Energies are from the valence-band top, and states are counted down to −12 eV. A shell may have gaps between its marks, so its centre is a mean and needn't be a level. Weight in a distant band can pull a mark far out, and the centre too.", "The shares of the highest filled and the lowest empty state are means over any states that are degenerate with them. Those within 0.3 eV can differ, since a flatter band nearby can outweigh that state.", "The rest of the states lies in shells that aren't named, such as most elements' outer s, or in no orbital, as between the atoms.", "The remaining notes are on the crystal's structure and ground state.", "In a crystal of molecules, the gap in r²SCAN+rVV10 was typically 35 to 45% narrower than by G₀W₀ in our tests."], "caution": "Some of these results are doubtful; see the notes after them.", "values": {"filled_shells": {"C 2p": {"electrons_per_atom": 2.9, "centre_eV": -4.25, "lower_mark_eV": -9.0, "upper_mark_eV": -0.9}, "H 1s": {"electrons_per_atom": 0.7, "centre_eV": -4.83, "lower_mark_eV": -10.5, "upper_mark_eV": -2.1}, "O 2p": {"electrons_per_atom": 4.6, "centre_eV": -3.3, "lower_mark_eV": -7.4, "upper_mark_eV": -0.9}, "N 2p": {"electrons_per_atom": 3.9, "centre_eV": -3.16, "lower_mark_eV": -9.8, "upper_mark_eV": -0.4}, "S 3p": {"electrons_per_atom": 1.7, "centre_eV": -6.97, "lower_mark_eV": -10.5, "upper_mark_eV": -3.7}}, "shares_within_0.3_eV_of_the_valence_band_top_percent": {"C 2p": 57, "N 2p": 24, "O 2p": 18, "the rest": 1}, "shares_within_0.3_eV_of_the_conduction_band_bottom_percent": {"C 2p": 72, "O 2p": 11, "N 2p": 10, "S 3p": 3, "the rest": 4}, "shares_of_the_highest_filled_state_percent": {"C 2p": 67, "N 2p": 20, "O 2p": 12, "the rest": 1}, "shares_of_the_lowest_empty_state_percent": {"C 2p": 71, "N 2p": 11, "O 2p": 10, "S 3p": 2, "H 1s": 1, "the rest": 4}}, "structure": {"cell": {"a": 8.093, "b": 8.515, "c": 8.666, "alpha": 99.41, "beta": 108.05, "gamma": 115.44}, "sites": [["C", "2i", -0.0159, 0.3832, 0.1534], ["C", "2i", 0.0816, 0.8381, 0.1055], ["C", "2i", 0.0946, 0.7868, 0.5185], ["C", "2i", 0.1474, 0.7492, 1.0111], ["C", "2i", 0.1188, 0.2086, 0.9704], ["C", "2i", 0.1853, 0.4284, 0.2314], ["C", "2i", 0.2284, 0.1359, 0.9041], ["C", "2i", 0.2487, 0.9591, 0.6743], ["C", "2i", 0.2475, 0.3383, 0.1361], ["C", "2i", 0.3796, 0.116, 0.6281], ["H", "2i", -0.0003, 0.6746, 0.552], ["H", "2i", -0.0029, 0.8153, 0.4235], ["H", "2i", 0.0725, 0.5489, 0.7784], ["H", "2i", 0.1845, 0.9432, 0.2324], ["H", "2i", 0.1752, 0.741, 0.4604], ["H", "2i", 0.3037, 0.7842, 0.0638], ["H", "2i", 0.2868, 0.5277, 0.3614], ["H", "2i", 0.2863, 0.1392, 0.5236], ["H", "2i", 0.3403, 0.931, 0.7754], ["H", "2i", 0.4761, 0.0802, 0.585], ["H", "2i", 0.4754, 0.2445, 0.7384], ["O", "2i", 0.1318, 0.0171, 0.7467], ["O", "2i", 0.3575, 0.4751, 0.7889], ["O", "2i", 0.4785, 0.7235, 0.6703], ["N", "2i", 0.4149, 0.1947, 0.0065], ["S", "2i", 0.4826, 0.348, 0.1909]], "relaxed_in": "r²SCAN+rVV10", "starting_structure": "a measured one from the Crystallography Open Database"}, "ground_state": {"method": "r²SCAN+rVV10", "program": "our DFT code", "energy_above_hull_meV_per_atom": 227, "magnetic_order": "none"}, "notes_on_the_results": {"notes": ["What a shell has below the lowest energy that is counted, as in the 2s bands of N, O and F, is left out, so its count can be short. That limit may run through a band here, so the marks and centres of H 1s and S 3p may depend on it.", "The remaining notes are on the crystal's structure and ground state.", "Its volume ends 7% smaller than in the measured structure from which it began. The calculation leaves out thermal and zero-point expansion."]}, "run_times": {"this_property": ["Our DFT code, r²SCAN+rVV10 single point with density of states (52 atoms, 4×4×4 k-mesh, 504-point k-mesh for the density of states): 3.5 min on 16 vCPUs (Intel Xeon)."]}}